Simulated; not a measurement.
{"formula": "Sr2NiSi2", "space_group": "C2/m", "property": "relaxed structure and formation energy", "method": {"name": "r²SCAN", "program": "dft", "known_error": "On alloys and other crystals with few anions or none in our tests, it missed measured formation enthalpies by 0.05 eV per atom and volumes by 1.5% on average. Its competing phases and elements may have used any of our builds. Put on one zero, their energies agreed within 0.13 meV per atom in nine of ten, but about one magnetic run in fifty ended in another state."}, "notes": ["The hull is built from a list of measured and predicted phases of these elements, in the same method. Most of those were relaxed by a learned potential and then loosely by DFT, which in a few left the potential's cell as it was.", "In our tests the cohesive energies of 22 transition metals missed by 0.4 eV per atom on average, and a compound carries its elements' errors in proportion.", "The states at the Fermi level are averaged over about 0.1 eV.", "A label such as Sr1 counts that element's sites, in the structure's order.", "The formation energy is relative to fcc Sr (ferromagnetic in r²SCAN, unlike the real metal; the moments lower that metal by about 8 meV per Sr atom), ferromagnetic fcc Ni and diamond Si.", "Our list of phases has no other structure of this formula, so none was compared."], "caution": "Some of these results are doubtful; see the notes after them.", "structure": {"cell": {"a": 11.781, "b": 4.192, "c": 10.67, "beta": 117.74}, "sites": [["Sr", "4i", -0.0066, 0, 0.3362], ["Sr", "4i", 0.1918, 0, 0.1104], ["Ni", "4i", 0.3013, 0, 0.6623], ["Si", "4i", 0.2893, 0, 0.4396], ["Si", "4i", 0.501, 0, 0.1153]], "relaxed_in": "r²SCAN", "before_relaxation": {"source": "a guess, made by putting other elements into a structure that a learned potential had relaxed, and scaling its cell", "space_group": "C2/m", "cell": {"a": 10.885, "b": 4.386, "c": 10.636, "beta": 118.11}, "sites": [["Sr", "4i", 0.0023, 0, 0.332], ["Sr", "4i", 0.1879, 0, 0.109], ["Ni", "4i", 0.2792, 0, 0.6468], ["Si", "4i", 0.3346, 0, 0.4376], ["Si", "4i", 0.4923, 0, 0.1228]]}}, "values": {"formation_energy_eV_per_atom": -0.437, "energy_above_hull_meV_per_atom": 113, "cohesive_energy_eV_per_atom": 3.95, "band_gap_eV": 0.0, "states_at_fermi_level_per_eV_per_atom": 0.57, "unenhanced_sommerfeld_coefficient_mJ_per_K2_per_mol_of_atoms": 1.34, "density_g_per_cm3": 4.13, "volume_Å3_per_atom": 23.32, "magnetic_order": "none", "dimensions_of_bonding": 3, "is_polar": false, "nearest_neighbours_Å": {"Ni–Si": 2.31, "Sr–Si": 3.09}, "neighbours": {"Sr1": "7 Si (5 at 3.13 to 3.31 and 2 at 3.72 Å), 4 Ni (2 at 3.20, 1 at 3.48 and 1 at 3.68 Å) and 3 Sr (1 at 3.43 and 2 at 3.85 Å)", "Sr2": "6 Si (5 at 3.09 to 3.20 and 1 at 3.62 Å), 2 Ni at 3.18 Å and 4 Sr at 3.85 Å", "Ni": "4 Si (1 at 2.31, 2 at 2.37 and 1 at 2.43 Å) and 5 Sr (2 at 3.18, 2 at 3.20 and 1 at 3.48 Å)", "Si1": "3 Ni (1 at 2.31 and 2 at 2.37 Å), 2 Si at 2.83 Å and 6 Sr (4 at 3.13 to 3.31 and 2 at 3.72 Å)", "Si2": "1 Ni at 2.43 Å, 1 Si at 2.45 Å (Ni–Si–Si 122°) and 7 Sr (6 at 3.09 to 3.20 and 1 at 3.62 Å)"}, "shortest_distances_of_other_pairs_Å": {"Ni–Ni": 3.73}, "lowest_mixture_of_other_formulas": [{"formula": "SrNiSi", "space_group": "P2_13", "share_of_atoms": 0.6, "formation_energy_eV_per_atom": -0.552, "structure_is_by_analogy": true}, {"formula": "SrSi", "space_group": "Cmcm", "share_of_atoms": 0.4, "formation_energy_eV_per_atom": -0.547, "structure_is_from": "the Materials Project"}], "energy_above_that_mixture_meV_per_atom": 113}, "notes_on_the_results": {"notes": ["DFT reaches this structure both by itself and after a learned potential has taken the relaxation's first steps. No distortion of lower symmetry was looked for, except any that an order of spins or orbitals brings, so the crystal may be unstable against one.", "The crystal's relaxation moved far from the starting structure.", "No lower state came from starting with parallel or opposed spins."]}, "run_times": {"relaxation_and_ground_state": ["The learned potential PET-OMat, first guess at the structure, which DFT may not use (10 atoms): 9 s on 4 vCPUs (Intel Xeon).", "r²SCAN single point, 5 runs (10 atoms): from 7 s (48 k-points, spin-polarised) to 17 s (144 k-points, light settings) on 4 vCPUs (AMD EPYC), summing to 46 s.", "r²SCAN single point, 9 runs: from 8 s (20 atoms, 81 k-points, spin-polarised, light settings) to 22 s (10 atoms, 144 k-points, spin-polarised, light settings) on 16 vCPUs, summing to 2.3 min.", "r²SCAN relaxation, 4 runs (10 atoms): from 9 s (100 k-points, 7 steps) to 24 s (432 k-points, 7 steps) on 16 vCPUs (Intel Xeon), summing to 63 s.", "r²SCAN single point with band energies (10 atoms, 200 k-points, bands at 283 k-points): 14 s on 16 vCPUs (Intel Xeon).", "Together these used 61 vCPU-minutes."]}}